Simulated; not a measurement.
{"formula": "TaWMn4", "space_group": "F-43m", "property": "optical response and colour of a metal", "method": {"name": "r²SCAN", "program": "dft", "known_error": "In our tests on 21 metals, its reflectance near 633 nm missed the measured one by 4 percentage points in the median, but by 19 to 28 in copper, TiN and AuAl₂, and in an earlier test by 38 in VN."}, "notes": ["The spectrum is that of independent particles, without local fields or spin–orbit coupling. The free electrons' damping isn't calculated, but taken as 0.1 eV. The transitions between bands are smeared by 0.1 eV, and their lifetimes, which would smooth peaks and dips, are left out.", "A reflectance is a flat surface's at normal incidence, and the colour is that of its mirror reflection in daylight. They and ε are means over polarisations. The film is free-standing and has that mean ε, and the sunlight is AM1.5G. The sphere is far smaller than the wavelength, and a value for a range is a mean over photon energy.", "These are the figures of the magnetic order that is given, and can change much with that order. The plasma energy and colour can be far off if the moments are false. Its magnetic order, with its orbitals, has less symmetry than the structure, and so adds to any difference between polarisations. Domains, or warmth, would average that part out.", "The lowest plasmon is taken as the first energy at which ε₁ rises through zero with an ε₂ under 2, or under 5 if that zero is sharp. The strongest peak of energy loss can lie far higher. Over 8 eV ε₁ often grazes zero, so the plasmon can be many eV wide, and another zero could have counted. Its energy hasn't been tested against measurement.", "The remaining notes are on the crystal's structure and ground state.", "r²SCAN can give a metal moments that are too large, or that the real one lacks, and can choose the wrong order."], "caution": "The crystal's structure or ground state is in some doubt; see the notes after the results.", "structure": {"cell": {"a": 6.825}, "sites": [["Ta", "4a", 0, 0, 0], ["W", "4c", 0.25, 0.25, 0.25], ["Mn", "16e", 0.6254, 0.6254, 0.6254]], "relaxed_in": "r²SCAN", "starting_structure": "a calculated one from the Alexandria database"}, "values": {"unscreened_plasma_energy_of_free_electrons_eV": 1.92, "lowest_plasmon_eV": 21.76, "interband_onset_eV": null, "reflectance_percent": {"450 nm": 57, "550 nm": 61, "633 nm": 62, "650 nm": 62}, "permittivity_at_633_nm": {"ε1": -0.43, "ε2": 33}, "interband_ε2": {"0.5 eV": 98, "0.75 eV": 62, "1 eV": 59, "1.25 eV": 49, "1.5 eV": 41, "2 eV": 33, "3 eV": 22, "5 eV": 13}, "plasmonic_quality_−ε1/ε2_at_633_nm": 0.01, "colour_CIELAB": {"L*": 82, "a*": -1, "b*": 3, "C*": 3}, "sunlight_absorbed_by_an_opaque_piece_percent": 37, "daylight_through_a_10_nm_film_percent": 14, "width_of_hyperbolic_range_eV": null, "absorption_of_a_small_sphere_in_water_um2_per_um3": {"400 to 700 nm": 10, "700 to 1350 nm": 3.1}, "mean_interband_ε2_from_800_to_2500_nm": 58}, "ground_state": {"method": "r²SCAN", "program": "dft", "energy_above_hull_meV_per_atom": 103, "magnetic_order": "antiferromagnetic"}, "notes_on_the_results": {"notes": ["The free electrons' plasma energy is 1.92 eV (1.9 at 36° from a, 1.9 at 40° from c and 1.9 at 55° from c). The mean ε₁ first rises through zero at 0.60 eV, but with an ε₂ of 76 that is too damped to count as a plasmon. The lowest zero that is sharp, or has little loss, is the plasmon at 21.76 eV.", "The mean ε₂ of the transitions between bands is already over 1 at 0.3 eV, the lowest energy that is looked at, so no onset is given. A clear window, in which it stays under 1 just above the plasmon, is looked for only where the plasmon lies under 5 eV.", "At 633 nm, by axis, ε is −0.76 + 33i at 39° from a, −0.76 + 33i at 37° from c and 0.24 + 34i at 55° from a.", "The absorption of a small sphere of it in water has no strong, clear peak between 0.5 and 5 eV, but rises to 41 μm² per μm³ by 5 eV. The sphere's plasmon needs ε₁ near −3.5 and a small ε₂.", "From 1.91 eV to 2.37 eV, ε₁ is negative for one polarisation and positive for another, and that is the widest of several such stretches. But to count as hyperbolic it has to be larger in size than ε₂ in both, and no such range is 0.05 eV wide. Within that stretch it comes nearest at 2.24 eV, where ε is −4.5 + 29i at 35° from a and 3.8 + 31i at 55° from a.", "The order of its spins splits polarisations that the structure makes alike, so its contrast between polarisations and any hyperbolic range may owe something to that order, and aren't given as values.", "The remaining notes are on the crystal's structure and ground state.", "Another structure of this formula, one built by analogy with a form of TaWFe₄, in space group P-3m1, lies 45 meV per atom below the crystal.", "In its magnetic order, a distortion strains the crystal by up to 1.4% and shifts atoms by up to 0.06 Å, which is averaged out in the structure that is given."]}, "run_times": {"this_property": ["r²SCAN single point with independent-particle optics (12 atoms, 500 k-points, 199 bands, k·p interpolation between the k-points, spin-polarised): 63 s on 16 vCPUs (AMD EPYC)."]}}